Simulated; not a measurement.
{"formula": "YWN3", "space_group": "Pmc2_1", "property": "band gap under pressure", "method": {"name": "r²SCAN, from cells of slightly less and more volume with the shape and atoms relaxed, at 0 K", "program": "dft", "known_error": "In our tests of r²SCAN on nine mostly stiff crystals without moments, the gap's dE/d ln V was on average 1.0 eV from the measured one and its dE/dP 7 meV per GPa, though a soft crystal's error per GPa can be many times that."}, "notes": ["The slopes leave out spin–orbit coupling, which can change them.", "The remaining notes are on the crystal's structure and ground state.", "The gap in r²SCAN is typically 20 to 30% too narrow, by our tests.", "With spin–orbit coupling a gap in r²SCAN is usually too narrow, so it needn't be nearer the real one than the gap without."], "caution": "Some of these results are doubtful; see the notes after them.", "values": {"gap_slope_with_pressure_meV_per_GPa": null, "gap_slope_with_log_volume_eV": null, "least_direct_gap_slope_with_log_volume_eV": 2.14, "hydrostatic_bulk_modulus_GPa": 150}, "structure": {"cell": {"a": 3.576, "b": 5.96, "c": 6.075}, "sites": [["Y", "2a", 0, 0.1538, 0], ["W", "2b", 0.5, 0.3088, 0.4706], ["N", "2a", 0, 0.2293, 0.373], ["N", "2b", 0.5, 0.1043, 0.7016], ["N", "2b", 0.5, 0.4162, 0.0949]], "relaxed_in": "r²SCAN", "starting_structure": "a calculated one from the Materials Project"}, "ground_state": {"method": "r²SCAN", "program": "dft", "energy_above_hull_meV_per_atom": 37, "band_gap_eV": 1.92, "band_gap_with_spin_orbit_eV": 1.7, "magnetic_order": "none"}, "notes_on_the_results": {"notes": ["With 2% less and more volume (steps of 0.02 in ln V), and the shape and atoms relaxed, the pressure changes by +3.15 and −2.83 GPa, which is a bulk modulus of 150 GPa. Each 1% of volume changes a by −0.01%, b by 0.40% and c by 0.61%.", "The r²SCAN gap changes by −13 meV when squeezed and by −35 meV when stretched. Those make no single slope, as the bottom of the conduction bands moves to another k-point when squeezed. The squeezed side alone gives a dE/d ln V of 0.65 eV and the stretched side −1.75, and neither counts as a result.", "The least direct gap changes by −40 meV when squeezed and by +45 meV when stretched, so its dE/d ln V is 2.14 eV and its dE/dP is −14.3 meV per GPa.", "The remaining notes are on the crystal's structure and ground state.", "The crystal lies 37 meV per atom above another structure of this formula, one from our own calculations in space group Pnma."]}, "run_times": {"this_property": ["r²SCAN relaxation in a fixed cell, 8 runs (10 atoms, 300 k-points): from 11 s (4 steps) to 17 s (6 steps) on 16 vCPUs (AMD EPYC), summing to 1.8 min.", "r²SCAN single point with band energies, 3 runs (10 atoms, 72 k-points): from 15 s (bands at 57 k-points) to 15 s (bands at 58 k-points) on 4 vCPUs (AMD EPYC), summing to 45 s.", "Together these used 31 vCPU-minutes."]}}